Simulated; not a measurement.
{"formula": "Mn3Fe2", "space_group": "R-3m", "property": "optical response and colour of a metal", "method": {"name": "r²SCAN", "program": "dft", "known_error": "In our tests on 21 metals, its reflectance near 633 nm missed the measured one by 4 percentage points in the median, but by 19 to 28 in copper, TiN and AuAl₂, and in an earlier test by 38 in VN."}, "notes": ["The spectrum is that of independent particles, without local fields or spin–orbit coupling. The free electrons' damping isn't calculated, but taken as 0.1 eV. The transitions between bands are smeared by 0.1 eV, and their lifetimes, which would smooth peaks and dips, are left out.", "A reflectance is a flat surface's at normal incidence, and the colour is that of its mirror reflection in daylight. They and ε are means over polarisations. The film is free-standing and has that mean ε, and the sunlight is AM1.5G. The sphere is far smaller than the wavelength, and a value for a range is a mean over photon energy.", "These are the figures of the magnetic order that is given, and can change much with that order. The plasma energy and colour can be far off if the moments are false.", "The lowest plasmon is taken as the first energy at which ε₁ rises through zero with an ε₂ under 2, or under 5 if that zero is sharp. The strongest peak of energy loss can lie far higher. Over 8 eV ε₁ often grazes zero, so the plasmon can be many eV wide, and another zero could have counted. Its energy hasn't been tested against measurement.", "The remaining notes are on the crystal's structure and ground state.", "r²SCAN puts the magnetic metals Cr, Fe and Co too low in energy beside many of their compounds, so one that has been made can seem unstable, most of all where that element is among its competing phases.", "r²SCAN can give a metal moments that are too large, or that the real one lacks, and can choose the wrong order.", "r²SCAN's large moments on Mn made several metals' volumes over 5% too large in our tests."], "caution": "The crystal's structure or ground state is in some doubt; see the notes after the results.", "structure": {"cell": {"a": 2.695, "c": 32.23}, "sites": [["Mn", "3a", 0, 0, 0], ["Mn", "6c", 0, 0, 0.1997], ["Fe", "6c", 0, 0, 0.401]], "relaxed_in": "r²SCAN", "starting_structure": "a calculated one from the Alexandria database"}, "values": {"unscreened_plasma_energy_of_free_electrons_eV": 3.8, "least_unscreened_plasma_energy_over_polarisations_eV": 2.12, "polarisation_of_plasmon_and_onset": "across c", "lowest_plasmon_eV": 11.22, "interband_onset_eV": null, "reflectance_percent": {"450 nm": 50, "550 nm": 51, "633 nm": 60, "650 nm": 61}, "permittivity_at_633_nm": {"ε1": -6.6, "ε2": 16}, "interband_ε2": {"0.5 eV": 78, "0.75 eV": 50, "1 eV": 44, "1.25 eV": 28, "1.5 eV": 25, "2 eV": 15, "3 eV": 13, "5 eV": 6.6}, "plasmonic_quality_−ε1/ε2_at_633_nm": 0.42, "colour_CIELAB": {"L*": 78, "a*": 5, "b*": 3, "C*": 6}, "sunlight_absorbed_by_an_opaque_piece_percent": 37, "daylight_through_a_10_nm_film_percent": 30, "width_of_hyperbolic_range_eV": 0.0, "absorption_of_a_small_sphere_in_water_um2_per_um3": {"400 to 700 nm": 18, "700 to 1350 nm": 4.9}, "mean_interband_ε2_from_800_to_2500_nm": 41}, "ground_state": {"method": "r²SCAN", "program": "dft", "energy_above_hull_meV_per_atom": 157, "magnetic_order": "antiferromagnetic", "kind_of_order_is_decided_in_this_method": false}, "notes_on_the_results": {"notes": ["The free electrons' plasma energy is 3.80 eV (4.4 across c and 2.1 along c). The plasmon is given for light polarised across c, where the crystal conducts best. That polarisation's ε₁ first rises through zero at 8.72 eV, but with an ε₂ of 2.6 that is too damped to count as a plasmon. With such a loss a zero counts only if its width is under a fifth of its energy, and this one's width is 2.10 eV. The lowest zero that is sharp, or has little loss, is the plasmon at 11.22 eV.", "For light polarised across c, the ε₂ of the transitions between bands is already over 1 at 0.3 eV, the lowest energy that is looked at, so no onset is given. A clear window, in which it stays under 1 just above the plasmon, is looked for only where the plasmon lies under 5 eV.", "The absorption of a small sphere of it in water has no strong, clear peak between 0.5 and 5 eV, but rises to 81 μm² per μm³ by 5 eV. The sphere's plasmon needs ε₁ near −3.5 and a small ε₂.", "From 0.52 eV to 0.89 eV, ε₁ is negative for one polarisation and positive for another, and that is the widest of several such stretches. But to count as hyperbolic it has to be larger in size than ε₂ in both, and no such range is 0.05 eV wide. Within that stretch it comes nearest at 0.72 eV, where ε is −55 + 45i across c and 37 + 70i along c.", "The remaining notes are on the crystal's structure and ground state.", "Another structure of this formula, one built by analogy with a form of Re₃Fe₂, in space group P4_132, lies 51 meV per atom below the crystal.", "The magnetic order is undecided, since the lowest states are too close to rank with confidence."]}, "run_times": {"this_property": ["r²SCAN single point with independent-particle optics (10 atoms, 784 k-points, 172 bands, k·p interpolation between the k-points, spin-polarised): 96 s on 16 vCPUs (AMD EPYC)."]}}